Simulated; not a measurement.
{"formula": "Ba3Sn2P4", "space_group": "P2_1/c", "property": "point defect", "of": {"defect": "P vacancy", "site": ["P", "4e", 0.0694, 0.6793, 0.1989]}, "method": {"name": "DD-RSH-CAM supercell at one k-point, with the atoms held where r²SCAN+rVV10 left them after a search in PBEsol, and corrected for its size", "program": "VASP 6.6.1, with our DFT code for the band gap and the permittivities, and pydefect 0.10.1 for the correction"}, "notes": ["VASP then ran DD-RSH-CAM on three of the defect's structures and on the perfect cell, with the atoms held. Those are the states that were stable in r²SCAN or might become so, and the hybrid hasn't tested any other charge. The valence-band top is the perfect cell's highest level, moved by r²SCAN's step from its k-point to the true top, and the gap of 1.4 eV is DD-RSH-CAM's by our DFT code. These values leave out spin–orbit coupling, which hardly changes the ground state's gap. DD-RSH-CAM's share of exact exchange falls from 100% at short range to 11% at long range, which is the inverse of the crystal's electronic permittivity, and is half way between at 0.4 Å.", "A shallow level's depth isn't the hybrid's own, since the model takes its mass and permittivity from the study in r²SCAN."], "caution": "Some of these results are doubtful; see the notes after them.", "values": {"host_band_gap_eV": 1.43, "stable_charges": [1, 0], "further_charges_may_be_stable": true, "transition_levels": [{"charges": "+1/0", "above_valence_band_eV": 1.41, "below_conduction_band_eV": 0.02, "kind": "shallow donor"}]}, "structure": {"cell": {"a": 7.906, "b": 19.331, "c": 7.878, "beta": 112.82}, "sites": [["Ba", "4e", 0.1813, 0.1955, 0.0515], ["Ba", "4e", 0.233, 0.0614, 0.5481], ["Ba", "4e", 0.2968, 0.688, 0.9302], ["Sn", "4e", 0.2276, 0.5055, 0.5542], ["Sn", "4e", 0.3542, 0.6203, 0.413], ["P", "4e", 0.0268, 0.5571, 0.7099], ["P", "4e", 0.0694, 0.6793, 0.1989], ["P", "4e", 0.4421, 0.1897, 0.8166], ["P", "4e", 0.4688, 0.072, 0.2811]], "relaxed_in": "r²SCAN+rVV10", "starting_structure": "a measured one from the Crystallography Open Database"}, "ground_state": {"method": "r²SCAN+rVV10", "program": "our DFT code", "energy_above_hull_meV_per_atom": 0, "magnetic_order": "none"}, "notes_on_the_results": {"notes": ["Charges from +3 to −1 were calculated, in a supercell of 108 atoms whose images lie 13.1 Å apart. There, at one mean-value k-point, away from Γ, VASP relaxed nine defect structures with PBEsol, and then, with r²SCAN+rVV10, the best at each charge that the defect held. A relaxation stops, often at its first step in the second functional, once it is predicted to gain under 4 meV more in the first or 8 meV in the second, and that gain is counted. One that runs out of steps may have up to 50 meV left. The size correction (after Kumagai and Oba) uses a static permittivity of 16.8 to 18.2 by axis. Of three sites it is on the one that is lowest at a charge of +1, by 0.32 and 0.45 eV in PBEsol. Its other charges were started only there, and on another site its levels may differ. Of the four sites that P has, only three were calculated.", "A carrier is widely spread in the hybrid. In so small a cell its exchange with itself and the size correction then make its level too deep, so that isn't settled.", "A charge of +2 isn't counted, since its last carriers are probably the band's own, which only so small a cell holds near the defect.", "As the Fermi level rises through the gap, the defect's charge seems to go from +2 to +1, then 0. (+2/+1) isn't settled, and came out 0.00 eV above the valence-band top and 1.43 eV below the conduction-band bottom. (+1/0) is shallow: no deeper state of its electron was found, and a hydrogen-like model with a calculated band mass of 0.4 free-electron masses binds it by roughly 0.018 eV. No negative state was found to be stable in the gap.", "Counting from the valence-band top, the study from r²SCAN+rVV10's energies, in HSE06's gap of 1.3 eV, has (+1/0) shallow, about 0.018 eV from the conduction-band bottom by a hydrogen-like model.", "At a charge of +1, its nearest Sn (at first 2.50 Å away) moves about 0.25 Å inwards. At a charge of +2, with one unpaired electron and 57% of the atoms' spin on five P and two Sn, its nearest Sn (at first 2.50 Å away) moves about 0.2 Å inwards.", "In DD-RSH-CAM some of the charge is in a band at a charge of 0, so that state is left out.", "At a charge of +2 a carrier has a wide orbital, which in so small a cell gains up to 0.13 eV too much by exchange with itself, so it may be bound that much less.", "That near the valence-band top, and at so high a charge, (+2/+1) may not lie in the gap at all, given the error of the correction for the cell's size.", "These further numbers aren't settled. A state at a charge of 0 isn't counted, since some of the charge is in a band. If it is counted, then by DD-RSH-CAM's own states, at +2, +1 and 0, (+1/0) lies 0.05 eV inside the conduction band. The energy of so spread an electron depends on the cell. At its one k-point, the perfect crystal's lowest empty level lies 0.29 eV above the conduction-band bottom, and the electron gains up to 0.13 eV by exchange with itself.", "The study in r²SCAN has these doubts, which the hybrid hasn't tested. A separate search, for the crystal's doping limits, found this defect lower, with a formation energy at the valence-band top of 1.54 eV at a charge of −1, though perhaps on another site. So a stable charge or a level may be missing or wrong here.", "The remaining notes are on the crystal's structure and ground state.", "At its size, the gap in r²SCAN+rVV10 is typically 20 to 40% too narrow, by our tests, and can be under half the real one."], "on_the_method": {"known_error": "This sort of defect wasn't checked systematically, but donors' levels deeper than 0.1 eV were 0.4 eV from measured ones on average, and anion vacancies' 0.2 eV."}}, "run_times": {"this_property": ["Our DFT code, r²SCAN DFPT permittivity and Born charges with their ground state (36 atoms, 24 k-points, further k-points of its own for the field's response): 3.0 min on 16 vCPUs (AMD EPYC).", "Our DFT code, RPA@r²SCAN dielectric matrix at one q-point with its ground state (36 atoms, 1 k-point, 4,629 empty bands, 100 eV screening cutoff): 9.2 min on 16 vCPUs (Intel Xeon).", "Our DFT code, DD-RSH-CAM single point (36 atoms, 6 k-points): 3.9 min on 32 vCPUs (Intel Xeon).", "Our DFT code, DD-RSH-CAM's screened stand-in single point with band energies (36 atoms, 6 k-points, bands at 2 k-points): 9.2 min on 32 vCPUs (Intel Xeon).", "Our DFT code, r²SCAN single point (36 atoms, 10 k-points): 37 s on 4 vCPUs (AMD EPYC).", "Our DFT code, r²SCAN single point (36 atoms, 48 k-points): 29 s on 16 vCPUs (AMD EPYC).", "Our DFT code, r²SCAN single point with band energies, 3 runs (36 atoms, 10 k-points): from 17 s (bands at 10 k-points) to 42 s (bands at 43 k-points) on 16 vCPUs (AMD EPYC), summing to 78 s.", "Our DFT code, HSE06 single point with band energies (36 atoms, 6 k-points, bands at 3 k-points): 5.1 min on 32 vCPUs (AMD EPYC).", "Our DFT code, r²SCAN single point with band energies (36 atoms, 20 k-points, bands at 4 k-points): 21 s on 16 vCPUs (AMD EPYC).", "Our DFT code, r²SCAN DFPT Γ-point phonons, permittivity and Born charges with their ground state (36 atoms, 24 k-points, further k-points of its own for the field's response): 8.5 min on 16 vCPUs (AMD EPYC).", "pydefect, finite-size charge corrections, 12 runs: 2 to 4 s each on 4 vCPUs, summing to 32 s.", "Its runs, timed or not, include those on the perfect crystal, and the semilocal search for the defect's structures."]}}